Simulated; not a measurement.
{"material": "amorphous SiO₂/largely crystalline HfO₂ with an oxide layer of 75% Nd and 25% Sm", "family": "dipole layers between amorphous silica and largely crystalline hafnia", "design": {"dopant": "Sm", "codopant": "Nd", "share": 75}, "added_cations_1e14_per_cm2": {"Nd": 5.44, "Sm": 1.81}, "method": "Learned potentials made this structure. NEP89 quenched the two films, and PET-MAD relaxed them, and then, with every mass set to 25 u, melted the middle of the stack at 5000 K, held it at 3200 K for 4.5 ps, cooled it to 1400 K in 9 ps and then to 100 K, and relaxed it. r²SCAN in our DFT code at 500 eV (PAW, Γ point, dipole correction) then relaxed it for up to 12 steps, towards 0.12 eV/Å. Atoms tagged 0 stayed where the potentials put them, and those tagged 2 moved as one body. The undoped stacks' and crystalline oxides' values were calculated beforehand in our DFT code, with the same PAW files. A threshold shift is the vacuum step of a blank, which is the same stack with a layer of HfO₂, less this stack's. The learned potential is poor for open 4f shells, so it melted La in place of Nd, and only the DFT relaxation tells the two apart. There Nd is trivalent, with its 4f electrons held in the core, so their levels are left out of the gap. The learned potential is poor for open 4f shells, so it melted Y in place of Sm, and only the DFT relaxation tells the two apart. There Sm is trivalent, with its 4f electrons held in the core, so their levels are left out of the gap.", "check_against_measurements": "This method missed its check: for six elements, differences between mean shifts were 0.32 V off, where 0.25 was allowed and predicting no change gives 0.44. That supports a large change's direction, and not its size. The other quantities are unchecked. No measured shift was compared for Nd. No measured shift was compared for Sm.", "limits": "There is no silicon channel, gate metal or fixed charge, and the layer was put at the interface by hand. The potentials have no explicit long-range electrostatics. PET-MAD's energies favour large dipoles more than r²SCAN's do, so it probably exaggerates differences between layers. The slab's free faces can set its gap. The melt's height is fixed by an assumed volume for each oxide, which the added thickness mostly repeats.", "note": "This is one small glass. Its step scatters from glass to glass by 0.6 to 1.2 V, depending on the layer, so only the mean of many is a prediction. A state's shares are as our DFT code divides it among the atoms, and another division would give other shares.", "caution": "Some of these results are doubtful; see the notes after them.", "zero_of_the_shifts": "The blank only adds HfO₂ to HfO₂, which should shift nothing, yet its vacuum step lies 0.26 ± 0.05 V from that of the stack with no layer, for an unknown cause. So the zero of these shifts is unsure by about that much, and those from the blank were mostly more negative than the measured ones.", "threshold_shift_of_all_cells_V": {"mean": -0.48, "standard_error": 0.07, "cells": 128, "mean_from_the_stack_with_no_layer": -0.215}, "r2SCAN": {"vacuum_step_hafnia_less_silica_eV": -1.456, "slab_gap_eV": 3.738, "highest_filled_state_shares": {"O": 0.95, "Si": 0.03, "Hf": 0.0, "Nd": 0.02, "Sm": 0.0}, "lowest_empty_state_shares": {"O": 0.41, "Si": 0.0, "Hf": 0.56, "Nd": 0.03, "Sm": 0.0}, "threshold_shift_V": -0.398, "largest_force_left_eV_per_angstrom": 0.057, "dopants": {"Nd": {"effective_coordination_number": 4.83, "oxygen_bond_angstrom": 2.371, "share_of_its_oxygens_on_Si": 0.39, "share_of_its_oxygens_on_Hf": 0.64}, "Sm": {"effective_coordination_number": 6.15, "oxygen_bond_angstrom": 2.368, "share_of_its_oxygens_on_Si": 0.25, "share_of_its_oxygens_on_Hf": 0.67}}, "Si_O_Si_bridges": 42, "oxygens_on_one_Si": 12, "O_O_bonds": 0}, "structure_from_the_learned_potentials": {"cell_angstrom": [10.5, 10.5, 29.0], "elements": "O O O O O O O O O O Si O O Si O Si O Si Si Si O O Si O Si Si O O O O O O O O O Si Si Si Si O O O O Si Si Si Si O O O O O O Si O Si Si Si O Si Si O O O Si O O O O O O O Hf O O Hf O O O Hf Hf O Hf O Hf Hf Hf Hf O Hf O O Hf O O O Hf Hf Hf O O O O O O O O O O O O Hf Hf O Hf Hf O O O Hf O O Hf O O O O O Hf O O O O O O Hf O O Hf O O O O Hf O O Nd Nd O O O O Nd Sm O O Nd O O Nd Sm O Nd O", "tags": "00000010100110011001011100111000000101111111001101010010101110101011111111121122221111221121212211222221111222121122121111112121212212212211222211111111111111111111", "positions_angstrom": [[5.554, 1.892, 6.046], [6.562, 4.452, 5.538], [10.26, 9.547, 7.483], [0.335, 1.472, 8.602], [4.855, 10.169, 7.41], [3.696, 0.195, 5.07], [9.62, 9.522, 12.4], [0.95, 10.071, 5.156], [1.831, 8.099, 11.688], [6.982, 8.707, 7.511], [5.445, 3.518, 6.34], [6.64, 3.164, 19.068], [4.725, 0.895, 11.277], [2.313, 3.588, 5.974], [0.058, 5.784, 7.749], [4.339, 6.344, 9.301], [2.24, 5.596, 12.377], [0.138, 5.9, 6.134], [1.889, 1.726, 8.206], [6.68, 2.833, 17.434], [4.656, 7.613, 8.315], [3.258, 9.549, 10.083], [3.018, 6.997, 12.113], [8.002, 3.993, 9.648], [2.177, 0.62, 5.53], [10.296, 10.442, 8.812], [3.922, 6.857, 10.784], [7.221, 10.417, 11.796], [4.579, 9.455, 16.34], [8.821, 9.131, 5.453], [3.919, 3.954, 5.882], [5.776, 3.847, 7.93], [0.394, 7.495, 5.784], [2.238, 0.575, 7.138], [6.264, 9.827, 5.27], [6.169, 0.424, 10.67], [7.304, 8.705, 5.898], [3.208, 0.572, 10.702], [1.326, 5.967, 8.882], [0.592, 3.663, 12.398], [8.926, 10.274, 9.717], [5.772, 5.593, 9.574], [9.834, 7.707, 15.433], [0.716, 5.205, 11.865], [7.601, 5.665, 5.98], [6.919, 4.729, 8.734], [8.547, 9.549, 11.179], [6.014, 2.489, 14.143], [7.612, 5.646, 7.602], [2.965, 5.594, 8.687], [9.173, 5.46, 5.533], [8.023, 8.031, 11.09], [2.057, 3.175, 7.521], [10.387, 9.056, 5.94], [0.809, 9.863, 9.934], [5.102, 0.3, 5.926], [7.117, 3.573, 13.639], [5.566, 8.991, 8.276], [0.782, 5.244, 10.22], [1.869, 8.704, 10.16], [7.753, 2.873, 10.805], [7.103, 7.134, 5.443], [6.947, 3.612, 11.998], [1.957, 2.213, 5.107], [9.914, 2.623, 12.848], [1.336, 4.87, 5.624], [5.924, 9.684, 9.681], [7.093, 5.102, 14.162], [10.052, 6.066, 12.499], [1.495, 7.578, 9.085], [2.856, 1.619, 9.498], [6.841, 1.765, 10.055], [6.73, 0.926, 19.643], [8.292, 0.054, 15.308], [8.302, 7.18, 20.284], [1.371, 7.271, 22.398], [5.572, 3.772, 16.762], [7.876, 9.76, 19.838], [8.371, 5.906, 23.874], [10.122, 4.606, 23.503], [4.874, 2.022, 22.401], [4.874, 5.903, 23.87], [10.25, 3.209, 19.505], [5.369, 9.73, 19.429], [2.758, 5.979, 19.449], [3.593, 4.273, 16.795], [6.62, 9.855, 23.5], [6.624, 4.61, 23.501], [2.864, 3.865, 15.081], [6.741, 8.167, 19.291], [6.62, 8.382, 22.108], [4.875, 1.751, 20.292], [1.37, 2.02, 22.402], [1.271, 2.065, 20.283], [1.37, 8.711, 23.923], [8.369, 0.653, 23.877], [6.923, 4.877, 20.038], [10.067, 6.385, 19.537], [10.119, 9.857, 23.501], [3.122, 3.132, 22.116], [10.122, 3.132, 22.115], [8.368, 8.712, 23.92], [4.875, 3.462, 23.927], [6.316, 7.964, 14.797], [8.823, 4.665, 19.851], [8.591, 1.87, 20.246], [0.534, 10.387, 15.938], [4.868, 0.653, 23.873], [10.122, 8.382, 22.111], [3.121, 8.383, 22.111], [2.165, 5.669, 17.462], [8.371, 7.27, 22.396], [3.552, 9.06, 19.882], [3.058, 7.835, 18.504], [4.87, 7.271, 22.396], [3.122, 4.606, 23.503], [0.047, 8.368, 18.114], [1.372, 5.902, 23.871], [4.787, 7.307, 20.323], [4.311, 7.749, 15.308], [0.232, 2.693, 17.763], [3.241, 2.205, 17.429], [0.837, 7.137, 16.723], [3.278, 0.69, 14.658], [8.372, 3.463, 23.927], [4.65, 6.081, 16.266], [10.119, 5.854, 21.915], [2.248, 8.18, 15.676], [8.372, 2.02, 22.403], [2.574, 0.095, 19.021], [1.371, 3.46, 23.93], [3.114, 0.604, 21.916], [1.325, 7.338, 20.313], [3.121, 5.855, 21.916], [10.117, 0.604, 21.918], [3.143, 2.179, 19.378], [4.871, 8.711, 23.924], [6.618, 0.605, 21.916], [9.116, 9.301, 16.6], [0.978, 4.853, 19.754], [1.368, 0.652, 23.875], [6.623, 5.854, 21.913], [6.624, 3.133, 22.114], [3.12, 9.858, 23.501], [9.13, 2.28, 11.444], [8.709, 3.087, 13.891], [3.395, 2.509, 13.452], [6.059, 0.188, 15.126], [0.179, 1.591, 13.806], [8.059, 3.24, 16.739], [6.408, 1.219, 17.561], [3.794, 7.566, 13.363], [7.074, 5.948, 16.336], [9.697, 1.829, 16.034], [9.241, 0.382, 17.82], [6.484, 6.094, 18.652], [8.275, 7.271, 13.164], [3.685, 4.211, 19.14], [9.883, 5.931, 17.651], [10.226, 10.247, 19.679], [2.659, 10.497, 16.66], [7.522, 8.296, 17.465], [1.051, 9.906, 13.62], [2.28, 0.787, 11.981]]}, "structure_after_r2SCAN": {"cell_angstrom": [10.5, 10.5, 29.0], "elements": "O O O O O O O O O O Si O O Si O Si O Si Si Si O O Si O Si Si O O O O O O O O O Si Si Si Si O O O O Si Si Si Si O O O O O O Si O Si Si Si O Si Si O O O Si O O O O O O O Hf O O Hf O O O Hf Hf O Hf O Hf Hf Hf Hf O Hf O O Hf O O O Hf Hf Hf O O O O O O O O O O O O Hf Hf O Hf Hf O O O Hf O O Hf O O O O O Hf O O O O O O Hf O O Hf O O O O Hf O O Nd Nd O O O O Nd Sm O O Nd O O Nd Sm O Nd O", "tags": "00000010100110011001011100111000000101111111001101010010101110101011111111121122221111221121212211222221111222121122121111112121212212212211222211111111111111111111", "positions_angstrom": [[5.554, 1.892, 6.046], [6.562, 4.452, 5.538], [10.26, 9.547, 7.483], [0.335, 1.472, 8.602], [4.855, 10.169, 7.41], [3.696, 0.195, 5.07], [9.612, 9.405, 12.343], [0.95, 10.071, 5.156], [1.846, 8.122, 11.642], [6.982, 8.707, 7.511], [5.445, 3.518, 6.34], [6.79, 3.221, 18.83], [4.777, 0.942, 11.197], [2.313, 3.588, 5.974], [0.058, 5.784, 7.749], [4.34, 6.315, 9.245], [2.23, 5.644, 12.41], [0.138, 5.9, 6.134], [1.889, 1.726, 8.206], [6.775, 2.941, 17.196], [4.656, 7.613, 8.315], [3.293, 9.548, 10.03], [3.027, 7.006, 12.054], [8.052, 3.979, 9.563], [2.177, 0.62, 5.53], [10.296, 10.442, 8.812], [3.87, 6.801, 10.708], [7.259, 10.454, 11.751], [4.73, 9.401, 16.221], [8.821, 9.131, 5.453], [3.919, 3.954, 5.882], [5.776, 3.847, 7.93], [0.394, 7.495, 5.784], [2.238, 0.575, 7.138], [6.264, 9.827, 5.27], [6.216, 0.431, 10.608], [7.304, 8.705, 5.898], [3.255, 0.56, 10.662], [1.359, 5.974, 8.835], [0.681, 3.614, 12.256], [8.934, 10.236, 9.699], [5.774, 5.584, 9.57], [9.89, 7.754, 15.179], [0.756, 5.184, 11.823], [7.601, 5.665, 5.98], [6.919, 4.729, 8.734], [8.524, 9.501, 11.14], [6.091, 2.516, 14.031], [7.612, 5.646, 7.602], [2.982, 5.584, 8.587], [9.173, 5.46, 5.533], [7.943, 8.014, 11.04], [2.057, 3.175, 7.521], [10.387, 9.056, 5.94], [0.839, 9.873, 9.914], [5.102, 0.3, 5.926], [7.214, 3.57, 13.487], [5.566, 8.991, 8.276], [0.865, 5.262, 10.189], [1.9, 8.709, 10.102], [7.813, 2.818, 10.668], [7.103, 7.134, 5.443], [6.987, 3.525, 11.86], [1.957, 2.213, 5.107], [9.994, 2.574, 12.648], [1.336, 4.87, 5.624], [5.935, 9.658, 9.682], [7.205, 5.1, 13.985], [10.044, 5.971, 12.443], [1.535, 7.586, 9.028], [2.862, 1.623, 9.492], [6.899, 1.72, 9.905], [6.868, 1.003, 19.403], [8.326, 0.079, 15.097], [8.456, 7.32, 20.06], [1.521, 7.382, 22.159], [5.633, 3.857, 16.565], [8.013, 9.852, 19.61], [8.52, 6.017, 23.635], [10.271, 4.717, 23.264], [5.023, 2.133, 22.162], [5.023, 6.014, 23.631], [10.376, 3.339, 19.303], [5.497, 9.836, 19.198], [2.863, 6.069, 19.168], [3.644, 4.301, 16.577], [6.769, 9.966, 23.261], [6.774, 4.721, 23.262], [2.965, 3.846, 14.862], [6.863, 8.249, 19.075], [6.769, 8.493, 21.869], [5.023, 1.857, 20.063], [1.52, 2.131, 22.163], [1.394, 2.184, 20.063], [1.52, 8.822, 23.684], [8.519, 0.764, 23.638], [7.045, 4.913, 19.837], [10.192, 6.526, 19.305], [10.269, 9.968, 23.262], [3.272, 3.243, 21.878], [10.271, 3.243, 21.876], [8.518, 8.823, 23.681], [5.024, 3.574, 23.688], [6.445, 7.809, 14.667], [8.942, 4.788, 19.65], [8.751, 1.962, 20.006], [0.582, 10.357, 15.709], [5.017, 0.764, 23.634], [10.271, 8.493, 21.872], [3.271, 8.494, 21.872], [2.245, 5.749, 17.217], [8.52, 7.381, 22.157], [3.675, 9.132, 19.659], [3.201, 7.951, 18.244], [5.02, 7.382, 22.157], [3.272, 4.717, 23.264], [0.168, 8.44, 17.898], [1.522, 6.013, 23.632], [4.936, 7.427, 20.093], [4.434, 7.761, 15.136], [0.358, 2.765, 17.585], [3.358, 2.254, 17.252], [0.891, 7.2, 16.458], [3.656, 0.732, 14.577], [8.522, 3.574, 23.688], [4.699, 6.11, 16.117], [10.268, 5.965, 21.676], [2.331, 8.221, 15.408], [8.521, 2.131, 22.164], [2.63, 0.165, 18.883], [1.52, 3.571, 23.692], [3.263, 0.716, 21.677], [1.49, 7.467, 20.08], [3.271, 5.966, 21.678], [10.266, 0.715, 21.679], [3.268, 2.256, 19.182], [5.02, 8.822, 23.685], [6.768, 0.716, 21.678], [9.179, 9.363, 16.358], [1.098, 4.989, 19.526], [1.518, 0.763, 23.636], [6.772, 5.966, 21.674], [6.774, 3.244, 21.875], [3.269, 9.969, 23.262], [9.207, 2.234, 11.257], [8.801, 3.069, 13.694], [3.628, 2.457, 13.3], [6.086, 0.304, 15.075], [0.214, 1.494, 13.573], [8.125, 3.412, 16.494], [6.509, 1.321, 17.284], [3.916, 7.606, 13.202], [7.069, 5.983, 16.159], [9.776, 1.917, 15.797], [9.301, 0.451, 17.583], [6.606, 6.151, 18.483], [8.317, 7.227, 13.085], [3.767, 4.289, 18.927], [9.991, 6.005, 17.443], [10.328, 10.377, 19.428], [2.741, 10.455, 16.505], [7.623, 8.331, 17.256], [1.039, 9.85, 13.449], [2.383, 0.741, 11.984]]}, "notes_on_the_results": {"known_limit": "Where our DFT code holds a lanthanide's 4f shell in the core, it uses pslibrary's PAW files with an added f projector. That projector was set by agreement with VASP, so a repeat in VASP isn't wholly independent. "}, "run_times": ["melt and quench of 2 cells with the learned potential PET-MAD, 64 runs (164 atoms): 2,916 to 4,838 s each on 4 vCPUs (AMD EPYC, Intel Xeon).", "r²SCAN relaxation in our DFT code, 128 runs (164 atoms): 154 to 1,115 s each on 16 vCPUs (AMD EPYC, Intel Xeon).", "HSE06 single point in our DFT code, 4 runs (164 atoms): 474 to 1,267 s each on 16 vCPUs (AMD EPYC, Intel Xeon)."]}